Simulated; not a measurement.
{"formula": "SrLa2RhO6", "space_group": "P2_1/c", "property": "band gap", "method": {"name": "HSE06, without phonons or spin–orbit coupling", "program": "dft", "known_error": "In our one test on a magnet of a 4d or 5d metal HSE06's gap was about 2 eV wider than the measured one, and in 44 magnetic insulators of 3d metals it missed by 0.7 eV on average."}, "notes": ["The least direct gap is taken within one spin.", "An atomic sphere holds only a third to three quarters of a 4d or 5d ion's spin.", "Coordinates of k are in the reciprocal axes of the conventional cell.", "The remaining notes are on the crystal's structure and ground state.", "r²SCAN can choose the wrong magnetic order, or give one to a crystal that really has none."], "caution": "Some of these results are doubtful; see the notes after them.", "structure": {"cell": {"a": 5.722, "b": 6.114, "c": 9.998, "beta": 124.02}, "sites": [["Sr", "2a", 0, 0, 0], ["La", "4e", 0.2681, 0.0587, 0.7464], ["Rh", "2d", 0.5, 0, 0.5], ["O", "4e", 0.154, 0.0631, 0.2808], ["O", "4e", 0.2718, 0.6755, 0.0536], ["O", "4e", 0.4111, 0.2208, 0.0805]], "relaxed_in": "r²SCAN", "starting_structure": "a calculated one from the Alexandria database"}, "values": {"band_gap_eV": 1.72, "gap_type": "indirect", "valence_top_at": "zone-boundary point k = (0.5, 0, 0)", "conduction_bottom_at": "Γ", "least_direct_gap_eV": 1.82, "least_direct_gap_at": "zone-boundary point k = (0.5, 0, 0)", "sizes_of_the_largest_moments_within_atomic_spheres_μB": {"Rh": 0.6}}, "ground_state": {"method": "r²SCAN", "program": "dft", "energy_above_hull_meV_per_atom": 68, "band_gap_eV": 0.25, "magnetic_order": "ferromagnetic"}, "notes_on_the_results": {"notes": ["Both edges belong to the minority spin.", "HSE06 can hold up moments and open a false gap in a compound of a 4d or 5d metal that is really a metal, as many ruthenates and molybdates are.", "The remaining notes are on the crystal's structure and ground state.", "The ground state leaves out spin–orbit coupling, which is strong on Rh, and can change or remove the moments, and with them the order and any gap."]}, "run_times": {"this_property": ["HSE06 single point with band energies, 2 runs (20 atoms, 30 k-points, spin-polarised): 74 s (bands at 5 k-points) and 84 s (bands at 9 k-points) on 16 vCPUs (AMD EPYC)."]}}